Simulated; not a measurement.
{"formula": "La8Ru2Zn", "space_group": "C2/m", "property": "magnetic ground state among collinear orders", "method": {"name": "r²SCAN", "program": "dft", "known_error": "On metals with no moment on V to Ni or in an f shell in our tests, it told rightly whether a magnet has a net moment or is an antiferromagnet in 4 of 7, gave moments to 7 of 18 that have no magnetic order, and made weak magnets' moments several times too large. Its competing phases and elements may have used any of our builds. Put on one zero, their energies agreed within 0.13 meV per atom in nine of ten, but about one magnetic run in fifty ended in another state."}, "notes": ["The moments are spins alone, and a site's is that within a sphere whose radius is about 0.4 of its atom's shortest bond.", "A label such as La1 counts that element's sites, in the structure's order."], "caution": "Some of these results are doubtful; see the notes after them.", "values": {"magnetic_order": "ferromagnetic", "kind_of_order_is_decided_in_this_method": false, "net_moment_μB_per_formula_unit": 1.61, "magnetisation_T": 0.051, "site_moments_μB": {"La1": 0.05, "La2": 0.05, "La3": 0.05, "Ru": 0.03}, "spin_polarisation_at_fermi_level_percent": -14, "list_of_orders": [{"order": "parallel spins", "energy_meV_per_magnetic_atom": 0}, {"order": "no moments", "energy_meV_per_magnetic_atom": 3.7}]}, "structure": {"cell": {"a": 12.793, "b": 8.731, "c": 7.009, "beta": 109.47}, "sites": [["La", "4i", 0.1187, 0, 0.7035], ["La", "4i", 0.3299, 0, 0.197], ["La", "8j", 0.1184, 0.2982, 0.2826], ["Ru", "4i", 0.1678, 0, 0.3432], ["Zn", "2a", 0, 0, 0]], "relaxed_in": "r²SCAN", "starting_structure": "a calculated one from the Alexandria database"}, "ground_state": {"method": "r²SCAN", "program": "dft", "energy_above_hull_meV_per_atom": 92}, "notes_on_the_results": {"notes": ["By their coarse meshes of k-points, the list's energies can be several meV off.", "The polarisation is averaged over about 0.1 eV, and is negative since it favours the minority spin.", "The magnetic order is undecided, since the lowest states are too close to rank with confidence. One of them has no moments, and the values are for another. DFT often gives a metal weak moments that the real one lacks, so this one's may not be real.", "No state is clearly lower than this one, of those found from 11 collinear starts. The list's distances and energies, per La or Ru atom, are from rougher runs with fewer k-points, on the structure relaxed from parallel spins. With the two compared states relaxed and with the full k-points, the best other state lies 3.4 meV per La or Ru atom higher. Most of the moment lies outside the spheres of the atoms that count as magnetic, so these energies aren't couplings between those atoms' spins. One rougher run, whose opposed spins are slight within the atomic spheres, ended 1.3 meV per La or Ru atom above parallel spins, and isn't counted among the other states."]}}